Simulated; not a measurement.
{"formula": "CeSe2Br2", "space_group": "C2/m", "property": "spin–orbit splittings at the band edges", "method": {"name": "r²SCAN with spin–orbit coupling", "program": "dft", "known_error": "In our tests on 11 semiconductors with no atom heavier than tellurium, r²SCAN's split-off energies were typically 5% under the measured ones (in Carrier and Wei, arXiv:cond-mat/0403409), while its gaps are usually too narrow, and its spin splittings have had only one test against measurement (Sakano et al., arXiv:1205.3005)."}, "notes": ["The bands, and so the gap, were made self-consistent with spin–orbit coupling, with no atom moved.", "The crystal has an inversion, which with time reversal keeps every level twofold, so no band's spins are split.", "Coordinates of k are in the reciprocal axes of the conventional cell.", "The remaining notes are on the crystal's structure and ground state.", "r²SCAN leaves the 4f electron of trivalent Ce at the Fermi level, which can make an insulator a metal. A partly filled 4f shell has several states in r²SCAN, and a calculation can end in one that is up to 0.1 eV per atom above the lowest."], "caution": "The crystal's structure or ground state is in some doubt; see the notes after the results.", "structure": {"cell": {"a": 7.098, "b": 13.341, "c": 7.102, "beta": 112.45}, "sites": [["Ce", "4g", 0, 0.148, 0], ["Se", "4i", 0.1406, 0, 0.333], ["Se", "4i", 0.3317, 0, 0.1321], ["Br", "8j", 0.2716, 0.2973, 0.253]], "relaxed_in": "r²SCAN+rVV10", "starting_structure": "a calculated one from the Alexandria database"}, "values": {"r²SCAN_gap_without_the_coupling_eV": 0.6, "r²SCAN_gap_with_the_coupling_eV": 0.52, "valence_top_at": "near k = (0.31, 0.25, −0.28)", "conduction_bottom_at": "near k = (0.72, 0, −0.36)", "valence_spin_splitting_meV": 0, "valence_spin_splitting_coefficient_α_eV_Å": 0, "conduction_spin_splitting_meV": 0, "conduction_spin_splitting_coefficient_α_eV_Å": 0}, "ground_state": {"method": "r²SCAN+rVV10", "program": "dft", "energy_above_hull_meV_per_atom": 66, "magnetic_order": "none"}, "notes_on_the_results": {"notes": ["Without the coupling, neither edge is a threefold level that lies clear of the other bands, so no split-off energy is given.", "The remaining notes are on the crystal's structure and ground state.", "The crystal's relaxation moved far from the starting structure.", "At its size, the gap in r²SCAN+rVV10 is typically 20 to 40% too narrow, by our tests, and can be under half the real one.", "Its Ce comes out tetravalent, with no moment, which is doubtful in a compound without N, O, F or Cl: in our tests Ce was trivalent in all 30 such compounds that had a gap and a measured structure, though most of their formulas ask for that. So the real crystal, if it exists, may have moments on Ce, and then a narrower gap or none, whatever the method's usual error."]}, "run_times": {"this_property": ["r²SCAN single point, 2 runs (10 atoms): 11 s (36 k-points) and 38 s (135 k-points) on 4 vCPUs (Intel Xeon).", "r²SCAN single point with band energies (10 atoms, 80 k-points, bands at 131 k-points): 17 s on 16 vCPUs (AMD EPYC).", "r²SCAN single point with band energies (10 atoms, 80 k-points, bands at 40 k-points): 50 s on 4 vCPUs (Intel Xeon).", "r²SCAN+SOC single point with band energies (10 atoms, 48 k-points, with a search for the band edges over many further k-points): 15 s on 16 vCPUs (AMD EPYC).", "Together these used 15 vCPU-minutes."]}}